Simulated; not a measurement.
{"formula": "CaSnO3", "space_group": "Pnma", "property": "point defect", "of": {"defect": "Al on Sn's site"}, "method": {"name": "r²SCAN supercell at one k-point, searched from several starting structures in PBEsol, relaxed in VASP, given its energies by single points in our DFT code, corrected for its size, and set against HSE06's band edges", "program": "VASP 6.6.1 for the supercells' structures, with our DFT code for their energies, our DFT code for the band edges and the permittivity, and pydefect 0.10.1 for the correction", "known_error": "Twenty-four acceptors' levels were 0.26 eV from measured ones on average, and mostly too deep, and localised holes were up to 0.8 eV too deep; formation energies were 0.5 eV off for Schottky and Frenkel pairs, nearly all in halides, and a like calculation of neutral oxygen vacancies was 0.8 eV off. All those tests but the oxygen vacancies' had VASP's energies for the supercells, and not our DFT code's. The cells weren't relaxed again in our DFT code, which would usually change the energies only slightly. A capture's relaxation and emission peak are more sensitive to that."}, "notes": ["Charges from +3 to −1 were calculated, in a supercell of 80 atoms whose images lie 11.0 Å apart. There, at one mean-value k-point, away from Γ, VASP relaxed 15 defect structures with PBEsol, and then, with r²SCAN, the best at each charge that the defect held. A relaxation stops, often at its first step in the second functional, once it is predicted to gain under 4 meV more in the first or 8 meV in the second, and that gain is counted. One that runs out of steps may have up to 50 meV left. The size correction (after Kumagai and Oba) uses a static permittivity of 14 to 21 by axis.", "The remaining notes are on the crystal's structure and ground state.", "The gap in r²SCAN is typically 20 to 30% too narrow, by our tests."], "values": {"host_band_gap_eV": 4.19, "stable_charges": null, "transition_levels": [{"charges": "+3/+2", "above_valence_band_eV": null, "below_conduction_band_eV": null}, {"charges": "+2/0", "above_valence_band_eV": null, "below_conduction_band_eV": null}, {"charges": "0/-1", "above_valence_band_eV": null, "below_conduction_band_eV": null}], "formation_energy_with_fermi_level_at_valence_band_top_eV": {"+3": null, "+2": null, "0": 2.09, "-1": 3.4}, "formation_energy_with_fermi_level_in_mid_gap_eV": 1.31, "growth_for_these_energies": {"favours_the_defect": "most", "chemical_potentials_from_elements_at_0_K_eV": {"Al": -6.76, "Sn": -3.68}, "in_equilibrium_with": ["O₂ gas at 1000 K and 1 bar", "solid Ca₂SnO₄ from the Materials Project", "solid Ca₂Al₂Sn₂O₉ from the Materials Project"]}, "unpaired_electrons": {"+3": null, "+2": null, "0": 1, "-1": 0}, "capture_of_a_carrier": {"charge_before": 0, "captures": "electron", "zero_phonon_line_eV": 2.88, "relaxation_energy_eV": 1.07, "mean_phonon_energy_meV": 58, "huang_rhys_factor": 18.7, "classical_barrier_to_nonradiative_capture_eV": 0.76, "emission_peak_if_radiative_eV": 1.8, "emission_width_at_300_K_eV": 0.65}}, "structure": {"cell": {"a": 5.684, "b": 7.894, "c": 5.513}, "sites": [["Ca", "4c", 0.0533, 0.25, 0.4859], ["Sn", "4a", 0, 0, 0], ["O", "4c", 0.4614, 0.25, 0.6036], ["O", "8d", 0.2013, 0.5543, 0.6979]], "relaxed_in": "r²SCAN", "starting_structure": "a measured one from the Crystallography Open Database"}, "ground_state": {"method": "r²SCAN", "program": "our DFT code", "energy_above_hull_meV_per_atom": 0, "magnetic_order": "none"}, "notes_on_the_results": {"notes": ["Aligned by the mean electrostatic potential, HSE06's valence-band top lies 0.80 eV below r²SCAN's, and its conduction-band bottom 0.11 eV above r²SCAN's, whose gap is 3.27 eV with the supercell's settings. These values leave out spin–orbit coupling, which hardly changes the ground state's gap. Unless it is said below, a deep level stays put while those edges move, so its depth changes by that edge's shift.", "The formation energies and levels are from single points in our DFT code with r²SCAN, at the same k-point, on the structures that VASP relaxed: the perfect cell's and the defect's at charges of +3, +2, +1, 0 and −1, and also as the trapped hole distorts it. The elements' energies are our DFT code's too, as the chemical potentials are. The structures, the spins, the orbitals that decide which states count and the relaxation that follows a capture are VASP's. So are r²SCAN's own gap and band edges above, and the energy by which the perfect crystal traps a carrier, which therefore compares only roughly with the energies here.", "The level (+2/0) isn't settled, since if the localised hole comes out too deep, it comes out too near the valence band. At the level (0/−1) the hole is localised on a single O (one with 1 Al, 2 Ca and 1 Sn neighbours). Its energy is taken from the orbital that it empties, in the distorted cell with that orbital filled, since r²SCAN would spread it out, and moves with the valence-band top from r²SCAN to HSE06.", "At a charge of −1, it has 6 O at 1.97 Å, where Sn had 6 O at 2.06 Å. At a charge of +2, with one unpaired electron and 74% of the atoms' spin on two O, it has 5 O at 1.76 to 1.97 Å, where Sn had 6 O at 2.06 Å (of which 1 O is now 2.47 Å away), and lies 0.5 Å off the site, and one O atom has moved 1.6 Å off its site. At a charge of +3, it has 5 O at 1.75 to 1.93 Å, where Sn had 6 O at 2.06 Å (of which 1 O is now 2.54 Å away), and lies 0.5 Å off the site, and one O atom has moved 1.7 Å off its site. At a charge of 0 the defect has the localised hole. 69% of its orbital is on one O, with 11% on another O nearby. The first O's bond to Al, of 1.96 Å, lengthens by 0.04 Å, its bond to Sn, of 2.07 Å, lengthens by 0.15 Å, and its 2 bonds to Ca, of 2.32 to 2.37 Å, lengthen by between 0.10 and 0.15 Å.", "At a charge of 0 the defect can capture an electron from the conduction-band bottom, which frees 2.88 eV. The atoms then move, by 2.0 amu^½ Å in mass-weighted distance, and give 1.07 eV to phonons, so the emission peaks at 1.80 eV. Of that relaxation, 0.37 eV is the correction for the cell's size, mostly for the ions' polarisation beyond it. The motion and its forces are only those within the cell. By the forces that set off that motion, the phonons' mean energy is 58 meV, and so the Huang–Rhys factor is 19. That makes the band 0.59 eV wide at half its height in the cold, and 0.65 eV at 300 K. The two states' parabolas cross 0.76 eV up, which is the classical barrier to capture without light. Any error in HSE06's gap passes into these energies. Stiff modes rule the phonons' mean energy, so the Huang–Rhys factor is a lower bound. In our tests in GaN, this method's emission peaks were 0.15 to 0.9 eV too low.", "This method gives each carrier all of its band edge's move from r²SCAN to HSE06, or none of it, though a carrier may really take a part. Carriers that several atoms near the defect share are given none, which may leave the calculated state too low at a charge of +3, +2 and +1. So the energy at a charge of +3 or +1 turns on that, and isn't settled. That leaves the list of stable charges and the level (+3/+2) unsettled.", "By this method a hole also traps itself in the perfect crystal, by 0.58 eV, so no more than the rest of its depth binds it to the defect.", "O₂ is taken as no richer than at 1000 K and 1 bar, and all else is at 0 K. With the Fermi level less than 0.78 eV below the conduction-band bottom its energy is below zero, so it would form until it had pushed the Fermi level back.", "By this method, the last hole at a charge of +3 is bound hardly more deeply, if at all, than one that traps itself in the perfect crystal, which gains 0.58 eV with its self-interaction avoided. So it may belong or pass to the host, and that charge may not be stable. This Al has no valence electron left to give once the defect's charge is −1, so at +3 the further holes are on the host's atoms, some of which may have formed a new bond. Only the nearest neighbours are listed, so longer bonds may be left out. HSE06 often makes so wide a gap too narrow, by a few tenths of an eV or, in the widest, by over 2 eV, so levels may lie further from one edge or both than is given, and one just inside the true gap may be missed. The edges' error also passes into the formation energies of charged states, and of those with a shallow or localised carrier.", "With two or more holes, this defect may have a lower structure than the search found, since two O atoms can then bond, and not every pair was tried. So the values that this is likeliest to change aren't given, and the others are for the structures that were found."]}, "run_times": {"this_property": ["Our DFT code, r²SCAN single point, 8 runs: from 11 s (20 atoms, 36 k-points) to 1.8 min (80 atoms, 1 k-point, spin-polarised, charged cell) on 4 vCPUs, summing to 7.9 min.", "Our DFT code, HSE06 single point with band energies (20 atoms, 24 k-points, bands at 3 k-points): 56 s on 16 vCPUs (AMD EPYC).", "Our DFT code, r²SCAN single point with band energies, 2 runs (20 atoms, 90 k-points): 15 s (bands at 4 k-points) and 26 s (bands at 14 k-points) on 4 vCPUs.", "Our DFT code, r²SCAN DFPT Γ-point phonons, permittivity and Born charges with their ground state (20 atoms, 36 k-points, further k-points of its own for the field's response): 36 s on 16 vCPUs (AMD EPYC).", "pydefect, finite-size charge corrections, 25 runs: 1 to 3 s each on 4 vCPUs (AMD EPYC), summing to 55 s.", "Its runs, timed or not, include those on the perfect crystal, and any on an element, but not those behind its hull of competing phases."]}}